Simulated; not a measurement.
{"formula": "YAu3Ga", "space_group": "Pnma", "property": "orbital make-up of the electronic states", "method": {"name": "r²SCAN, with Löwdin's projections of the states", "program": "our DFT code", "known_error": "In our tests on 61 crystals, our DFT code and VASP agreed within 0.05 eV on a centre and 1 point on a share nine times in ten, but another choice of orbitals often changes a share by 10 to 60% of itself, and typically moves a centre by 0.1 eV, or by 0.3 for an early metal's d and 0.7 for a metal's p."}, "notes": ["Our DFT code projects the states on free atoms' orbitals, made orthogonal by Löwdin's method, and our own script averages over energy, so counts and shares are approximate.", "A shell's centre is the mean energy of the middle 80% of its filled states, over all its element's atoms, and its marks are the means around their 10% and 90% points. Its count includes its share of the bonds, so a formally empty shell has one too.", "Energies are from the Fermi level, and states are counted down to −12 eV, or −17 for Y 4d, Ga 4s and Ga 4p. A shell may have gaps between its marks, so its centre is a mean and needn't be a level. Weight in a distant band can pull a mark far out, and the centre too.", "Densities of states are of both spins, and are converged to about 5%, except beside narrow peaks and in dips. Those at the Fermi level are averaged over about 0.1 eV, so beside a steep edge they take in its tail.", "The rest of the states lies in shells that aren't named, such as most elements' outer s, or in no orbital, as between the atoms. Most metals' empty p shells aren't projected on, so their neighbours' counts and shares take in part of that weight.", "The d shell of Y is wide enough to take in part of the neighbours' states, so its weight in the filled states and at the Fermi level can be too high.", "These states are calculated without spin–orbit coupling, which would split Au 5d."], "structure": {"cell": {"a": 8.983, "b": 4.74, "c": 9.144}, "sites": [["Y", "4c", 0.2362, 0.25, 0.0022], ["Au", "4c", 0.0734, 0.25, 0.3962], ["Au", "4c", 0.392, 0.25, 0.3447], ["Au", "4c", 0.3957, 0.25, 0.6569], ["Ga", "4c", 0.1114, 0.25, 0.6727]], "relaxed_in": "r²SCAN", "starting_structure": "a calculated one from the Alexandria database"}, "values": {"filled_shells": {"Y 4d": {"electrons_per_atom": 2.2, "centre_eV": -3.05, "lower_mark_eV": -6.8, "upper_mark_eV": -0.3}, "Au 5d": {"electrons_per_atom": 9.6, "centre_eV": -4.89, "lower_mark_eV": -6.2, "upper_mark_eV": -3.4}, "Ga 4s": {"electrons_per_atom": 1.3, "centre_eV": -7.03, "lower_mark_eV": -9.3, "upper_mark_eV": -1.7}, "Ga 4p": {"electrons_per_atom": 2.6, "centre_eV": -3.6, "lower_mark_eV": -6.8, "upper_mark_eV": -0.5}}, "states_at_the_fermi_level_per_eV_per_atom": 0.38, "mean_states_per_eV_per_atom_in_ranges_from_the_fermi_level": {"−1.5 to 0 eV": 0.36, "−0.3 to 0 eV": 0.41, "0 to 0.3 eV": 0.32, "0 to 1.5 eV": 0.32}, "shares_at_the_fermi_level_percent": {"Y 4d": 36, "Ga 4p": 24, "Au 5d": 12, "Ga 4s": 3, "the rest": 24}, "states_at_the_fermi_level_per_eV_per_atom_of_its_element": {"Y 4d": 0.68, "Au 5d": 0.078, "Ga 4s": 0.057, "Ga 4p": 0.46}}, "ground_state": {"method": "r²SCAN", "program": "our DFT code", "energy_above_hull_meV_per_atom": 20, "magnetic_order": "none"}, "notes_on_the_results": {"notes": ["Within 1.5 eV of the Fermi level the density of states, per eV and atom and averaged over about 0.1 eV, is highest (0.42) at −0.10 eV. Within 1.5 eV of the Fermi level it is lowest (0.27) at +1.20 eV."]}, "run_times": {"this_property": ["Our DFT code, r²SCAN single point with density of states (20 atoms, 128 k-points, 784-point k-mesh for the density of states): 70 s on 16 vCPUs (AMD EPYC)."]}}